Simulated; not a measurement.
{"formula": "YRhSi", "space_group": "Pnma", "property": "relaxed structure and formation energy", "method": {"name": "r²SCAN", "program": "dft", "known_error": "On alloys and other crystals with few anions or none in our tests, it missed measured formation enthalpies by 0.05 eV per atom and volumes by 1.5% on average."}, "notes": ["A learned potential took the relaxation's first steps, and DFT finished it. No distortion of lower symmetry was looked for, except any that an order of spins or orbitals brings, so the crystal may be unstable against one.", "The hull is built from a list of measured and predicted phases of these elements, in the same method. Most of those were relaxed by a learned potential and then loosely by DFT, which in a few left the potential's cell as it was.", "In our tests the cohesive energies of 22 transition metals missed by 0.4 eV per atom on average, and a compound carries its elements' errors in proportion.", "The states at the Fermi level are averaged over about 0.1 eV.", "The formation energy is relative to hcp Y (ferromagnetic in r²SCAN, unlike the real metal; the moments lower it by about 40 meV per atom), fcc Rh and diamond Si."], "structure": {"cell": {"a": 6.895, "b": 4.229, "c": 7.399}, "sites": [["Y", "4c", -0.0001, 0.25, 0.1907], ["Rh", "4c", 0.3477, 0.25, 0.9317], ["Si", "4c", 0.2025, 0.25, 0.6027]], "relaxed_in": "r²SCAN", "before_relaxation": {"source": "a calculated one from the Materials Project", "space_group": "Pnma", "cell": {"a": 6.894, "b": 4.232, "c": 7.404}, "sites": [["Y", "4c", 0.0005, 0.25, 0.19], ["Rh", "4c", 0.3477, 0.25, 0.9319], ["Si", "4c", 0.2023, 0.25, 0.6035]]}}, "values": {"formation_energy_eV_per_atom": -1.111, "energy_above_hull_meV_per_atom": 0, "cohesive_energy_eV_per_atom": 5.85, "band_gap_eV": 0.0, "states_at_fermi_level_per_eV_per_atom": 0.42, "unenhanced_sommerfeld_coefficient_mJ_per_K2_per_mol_of_atoms": 0.99, "density_g_per_cm3": 6.77, "volume_Å3_per_atom": 17.98, "magnetic_order": "none", "dimensions_of_bonding": 3, "is_polar": false, "nearest_neighbours_Å": {"Rh–Si": 2.46, "Y–Si": 2.96}, "neighbours": {"Y": "6 Si at 2.96 to 3.35 Å, 6 Rh at 2.96 to 3.32 Å and 4 Y (2 at 3.53 and 2 at 3.56 Å)", "Rh": "4 Si (1 at 2.46, 2 at 2.49 and 1 at 2.63 Å), 6 Y at 2.96 to 3.32 Å and 2 Rh at 3.15 Å", "Si": "4 Rh (1 at 2.46, 2 at 2.49 and 1 at 2.63 Å) and 5 Y (2 at 2.96, 1 at 2.99 and 2 at 3.02 Å) [1 more Y at 3.35 Å]"}, "shortest_distances_of_other_pairs_Å": {"Si–Si": 3.82}, "lowest_mixture_of_other_formulas": [{"formula": "Y4Rh4Si3", "space_group": "C2/c", "share_of_atoms": 0.524, "formation_energy_eV_per_atom": -1.093, "structure_is_by_analogy": true}, {"formula": "Y2RhSi2", "space_group": "C2/m", "share_of_atoms": 0.238, "formation_energy_eV_per_atom": -1.035, "structure_is_from": "the Materials Project"}, {"formula": "YRh2Si2", "space_group": "I4/mmm", "share_of_atoms": 0.238, "formation_energy_eV_per_atom": -1.194, "structure_is_from": "the Materials Project"}], "energy_above_that_mixture_meV_per_atom": -8}, "notes_on_the_results": {"notes": ["Learned potentials relaxed some other structures of this formula and put them higher, and DFT didn't calculate them. The nearest are in space groups P2_13 and P-62m, and are estimated to lie about 100 and 140 meV per atom higher.", "The relaxed crystal is itself among the listed phases, one from the Materials Project, and the Materials Project or the COD lists a sample in its space group.", "No lower state came from starting with parallel or opposed spins."]}, "run_times": {"relaxation_and_ground_state": ["r²SCAN single point, 9 runs (12 atoms): from 6 s (160 k-points, light settings) to 56 s (160 k-points, spin-polarised, light settings) on 4 vCPUs (AMD EPYC), summing to 3.6 min.", "r²SCAN single point, 3 runs (spin-polarised, light settings): from 16 s (12 atoms, 160 k-points) to 31 s (24 atoms, 96 k-points) on 16 vCPUs (AMD EPYC), summing to 71 s.", "r²SCAN relaxation (12 atoms, 168 k-points, 7 steps): 20 s on 16 vCPUs (AMD EPYC).", "r²SCAN single point with band energies (12 atoms, 224 k-points, bands at 198 k-points): 11 s on 16 vCPUs (AMD EPYC).", "Together these used 42 vCPU-minutes."]}}